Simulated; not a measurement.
{"material": "VNi₂ on Si(110)", "family": "metallic compounds on silicon and germanium", "design": {"semiconductor": "Si", "face": "(110)", "contact": "VNi2"}, "name": "VNi₂ on Si(110)", "semiconductor": "Si", "semiconductor_face": "(110)", "contact": "VNi2", "contact_structure": "relaxed from COD 1523674", "contact_space_group": "Immm", "spin": "none, so any magnetic order is left out", "terminating_element": null, "segregated_element": null, "method": "Periodic cells of alternating semiconductor and contact, each with two interfaces and its own orientation of the contact, which takes the strain. The learned potential PET-MAD chose each cell's endings and arrangement. Our DFT code then relaxed all but the semiconductor's middle in r²SCAN (PAW, 480 eV). A barrier joins r²SCAN's Fermi level to the bulk's HSE06 band edges through the electrostatic potential in that middle, with spin–orbit coupling in the valence edge. It and the interface energy are means of the cell's two interfaces. The interface energy is against the bulk semiconductor and the strained contact, whose strain energy is the learned potential's, at the chemical potentials given, which are in the middle of any range that is left free, and against the pure element for any added atoms. That with no reservoir has each cell at the potentials that favour it least, of those that the two crystals allow. A relaxation has settled once its forces are under 0.12 eV/Å and the next step promises under 0.03 eV, or once they are under 0.35 eV/Å and two steps have gained under 0.03 eV.", "check_against_measurements": {"summary": "This method failed its comparison with measurements on such contacts. Against published barriers of 12 compound contacts on Si and Ge, half of them sputtered nitrides and most with one reading, it was 0.30 eV off (root mean square). The difference between two contacts was 0.36 eV off, which is worse than the 0.26 eV of predicting none, and had the right sign in only 7 of 18 pairs that differ by 0.2 eV or more. Three of the nitrides, including the worst miss, had an amorphous layer at the interface, which the calculation lacks, but it fails without them too. SiGe and interface energies are unchecked. So these values are this method's, and aren't known to be a real contact's.", "properties": {}}, "notes": ["every interface is clean and at 0 K; the search lets the outer 3 to 4 Å of each crystal mix, which for a reactive metal can take up most or all of the contact, as that may be only 11 Å thick", "the search is short and can miss the lowest arrangement, and the barriers have no image lowering or band bending", "the k-mesh is shifted to leave out the zone's centre, so states at a band's very edge aren't sampled; a negative barrier means that the Fermi level lies in the band, and its size is rough", "VASP supplied the band edges' small steps from the k-mesh to the true extrema, and the spin–orbit shift"], "caution": "Some of these results are doubtful; see the notes after them.", "electron_barrier_eV": 0.54, "hole_barrier_eV": 0.58, "hse06_band_gap_eV": 1.12, "interface_energy_J_per_m2": -0.23, "interface_energy_with_no_reservoir_J_per_m2": 0.07, "values_are": "means over the cells", "cells_without_a_result": 0, "barrier_standard_error_eV": 0.08, "barrier_standard_error_is": "from the 0.14 eV by which such a contact's cells usually scatter", "chemical_potentials_against_the_elements_eV": {"Si": 0.0, "V": -0.34, "Ni": -0.17}, "cells": [{"contact_face": "(001)", "contact_strains_percent": [2.6, 2.5], "area_angstrom2": 83.7, "formula": "Ni75Si110V27", "electron_barrier_eV": 0.62, "hole_barrier_eV": 0.5, "interface_energy_J_per_m2": -0.42, "rough_electron_barriers_at_the_semiconductors_upper_and_lower_faces_from_the_field_in_its_middle_eV": [0.49, 0.75], "depth_of_the_deepest_atom_whose_bonding_differs_from_the_bulks_angstrom": 3.9, "k_mesh": [4, 4, 1], "largest_force_eV_per_angstrom": 0.078, "relaxation_settled": true, "thickest_mixed_layer_angstrom": 3.2, "contact_atoms": 102, "contact_atoms_over_3.6_angstrom_from_the_semiconductors": 46, "structure_from_the_learned_potential": {"lattice_angstrom": [[7.693, 0.0, 0.0], [0.0, 10.879, 0.0], [0.281, 4.04, 38.051]], "species": ["V", "V", "V", "V", "V", "V", "V", "V", "V", "Ni", "Ni", "Ni", "Ni", "Ni", "Ni", "Ni", "Ni", "Ni", "Si", "Si", "Si", "Si", "Si", "Ni", "Si", "Si", "Si", "Ni", "Si", "Ni", "Si", "Ni", "Ni", "Ni", "Ni", "Si", "Ni", "Si", "Ni", "Si", "Ni", "Si", "Si", "Si", "Si", "Si", "Si", "Si", "Si", "Si", "Si", "Si", "Si", "Si", "Si", "Si", "Si", "Si", "Si", "Si", "Si", "Si", "Si", "Si", "Si", "Si", "Si", "Si", "Si", "Si", "Si", "Si", "Si", "Si", "Si", "Si", "Si", "Si", "Si", "Si", "Si", "Si", "Si", "Si", "Si", "Si", "Si", "Si", "Si", "Si", "Si", "Si", "Si", "Si", "Si", "Si", "Si", "Si", "Si", "Si", "Si", "Si", "Si", "Si", "Si", "Si", "Si", "Si", "Si", "Si", "Si", "Si", "Si", "Si", "Si", "Si", "Si", "Si", "Si", "Si", "Si", "Si", "Si", "Si", "Si", "Ni", "Si", "Si", "Ni", "Si", "Ni", "Si", "Si", "Ni", "Ni", "Si", "Si", "Si", "Ni", "Si", "Ni", "Ni", "Ni", "Ni", "Ni", "Si", "Si", "Si", "Si", "Ni", "Ni", "Ni", "Ni", "Ni", "Ni", "Ni", "Ni", "Ni", "V", "V", "V", "V", "V", "V", "V", "V", "V", "Ni", "Ni", "Ni", "Ni", "Ni", "Ni", "Ni", "Ni", "Ni", "Ni", "Ni", "Ni", "Ni", "Ni", "Ni", "Ni", "Ni", "Ni", "V", "V", "V", "V", "V", "V", "V", "V", "V", "Ni", "Ni", "Ni", "Ni", "Ni", "Ni", "Ni", "Ni", "Ni", "Ni", "Ni", "Ni", "Ni", "Ni", "Ni", "Ni", "Ni", "Ni"], "cartesian_positions_angstrom": [[2.024, 1.16, -14.777], [2.261, 4.704, -14.74], [7.118, 4.815, -14.703], [4.813, 1.086, -14.742], [7.336, 8.294, -14.711], [4.527, 8.421, -14.582], [2.089, 8.349, -14.543], [4.683, 4.742, -14.502], [7.259, 1.078, -14.371], [3.4, 6.578, -13.434], [0.94, 10.08, -13.267], [5.954, 2.986, -13.226], [0.865, 6.21, -13.21], [3.449, 10.492, -13.218], [0.825, 3.41, -13.182], [3.446, 2.616, -13.16], [5.974, 9.714, -13.117], [5.958, 6.858, -13.142], [1.574, 1.311, -12.427], [2.765, 4.756, -12.307], [6.729, 4.868, -12.253], [5.317, 0.958, -12.356], [0.027, 8.242, -12.224], [2.349, 8.307, -11.899], [4.046, 6.905, -11.379], [7.486, 2.597, -11.231], [4.304, 9.684, -11.235], [7.282, 11.141, -11.543], [4.529, 3.182, -11.12], [2.078, 3.099, -10.945], [1.713, 10.208, -11.005], [7.538, 6.394, -10.812], [5.856, 8.168, -10.964], [3.445, 1.013, -11.02], [3.582, 5.087, -9.975], [1.933, 7.034, -9.948], [6.297, 4.191, -9.949], [1.043, 4.743, -9.8], [5.883, 1.57, -9.916], [5.58, 6.373, -9.554], [5.724, 9.87, -9.185], [0.083, 0.196, -9.362], [2.0, 1.564, -9.245], [4.143, 0.565, -8.918], [5.738, 7.986, -7.802], [1.93, 8.161, -7.84], [5.659, 2.67, -7.878], [3.826, 4.2, -7.798], [-0.023, 4.081, -7.732], [3.89, 9.479, -7.628], [-0.041, 9.448, -7.679], [1.939, 2.86, -7.374], [5.776, 6.813, -5.752], [5.781, 1.398, -5.824], [1.939, 6.826, -5.844], [1.924, 1.289, -5.683], [-0.033, -0.029, -5.77], [-0.005, 5.46, -5.812], [3.885, -0.006, -5.736], [3.867, 5.455, -5.802], [0.0, 9.519, -3.846], [0.0, 4.08, -3.846], [3.846, 9.519, -3.846], [3.846, 4.08, -3.846], [1.923, 2.72, -3.846], [1.923, 8.159, -3.846], [5.77, 2.72, -3.846], [5.77, 8.159, -3.846], [1.923, 1.36, -1.923], [1.923, 6.8, -1.923], [5.77, 1.36, -1.923], [5.77, 6.8, -1.923], [3.846, 5.44, -1.923], [3.846, 0.0, -1.923], [0.0, 5.44, -1.923], [0.0, 0.0, -1.923], [3.846, 4.08, 0.0], [3.846, 9.519, 0.0], [0.0, 4.08, 0.0], [0.0, 9.519, 0.0], [5.77, 8.159, 0.0], [5.77, 2.72, 0.0], [1.923, 8.159, 0.0], [1.923, 2.72, 0.0], [5.77, 6.8, 1.923], [5.77, 1.36, 1.923], [1.923, 6.8, 1.923], [1.923, 1.36, 1.923], [0.0, 0.0, 1.923], [0.0, 5.44, 1.923], [3.846, 0.0, 1.923], [3.846, 5.44, 1.923], [0.0, 9.519, 3.846], [0.0, 4.08, 3.846], [3.846, 9.519, 3.846], [3.846, 4.08, 3.846], [1.923, 2.72, 3.846], [1.923, 8.159, 3.846], [5.77, 2.72, 3.846], [5.77, 8.159, 3.846], [1.926, 1.373, 5.761], [1.895, 6.806, 5.799], [5.778, 1.328, 5.754], [5.781, 6.805, 5.777], [3.842, 5.455, 5.746], [3.832, 0.001, 5.763], [-0.01, 5.416, 5.786], [0.017, 0.004, 5.798], [3.908, 4.033, 7.608], [5.79, 8.216, 7.672], [3.787, 9.474, 7.652], [7.682, 4.036, 7.714], [1.946, 2.724, 7.688], [1.832, 8.166, 7.748], [5.779, 2.644, 7.689], [7.65, 9.604, 7.789], [4.073, 5.643, 9.254], [1.934, 1.262, 9.516], [-0.013, 5.372, 9.646], [5.958, 7.041, 9.69], [2.015, 6.726, 9.652], [5.573, 1.369, 9.675], [3.925, 10.593, 9.712], [0.159, 10.712, 9.937], [4.384, 8.61, 11.049], [3.403, 1.339, 11.219], [3.733, 5.143, 11.434], [1.076, 8.964, 11.401], [6.979, 1.447, 11.482], [1.338, 2.498, 11.522], [1.415, 5.024, 11.562], [5.051, 2.863, 11.536], [7.069, 4.073, 11.657], [6.518, 8.204, 11.755], [2.671, 7.272, 11.74], [6.092, 10.458, 12.445], [3.326, 10.451, 12.576], [0.504, 6.88, 12.594], [3.037, 3.377, 12.601], [4.897, 6.732, 12.814], [5.233, 4.551, 13.099], [4.945, 1.435, 13.324], [4.75, 8.879, 13.449], [2.097, 8.853, 13.508], [7.57, 5.053, 13.665], [7.444, 1.544, 13.715], [2.24, 5.182, 13.763], [2.527, 1.541, 13.805], [7.512, 8.933, 13.808], [6.208, 7.024, 14.678], [3.582, 6.926, 14.714], [1.178, 3.23, 14.792], [1.092, 10.763, 14.779], [6.232, 10.605, 14.775], [1.036, 6.995, 14.834], [6.292, 3.224, 14.829], [3.628, 10.618, 14.836], [3.737, 3.354, 14.886], [5.009, 5.152, 15.986], [4.944, 1.529, 16.072], [4.904, 8.763, 16.056], [2.391, 8.781, 16.061], [7.479, 5.12, 16.089], [2.372, 5.153, 16.193], [7.508, 1.528, 16.214], [7.52, 8.801, 16.224], [2.433, 1.544, 16.27], [3.674, 10.573, 17.323], [3.674, 6.968, 17.262], [3.686, 3.366, 17.338], [1.112, 10.59, 17.334], [1.096, 6.962, 17.324], [1.106, 3.352, 17.349], [6.219, 10.591, 17.309], [6.231, 6.96, 17.27], [6.234, 3.351, 17.325], [2.392, 8.761, 18.505], [2.397, 5.169, 18.547], [2.389, 1.536, 18.593], [7.509, 8.781, 18.565], [7.512, 5.163, 18.557], [7.51, 1.521, 18.562], [4.957, 8.766, 18.521], [4.962, 5.171, 18.481], [4.949, 1.532, 18.522], [1.08, 6.959, 19.791], [1.09, 3.355, 19.804], [1.132, 10.583, 19.785], [6.235, 6.959, 19.777], [6.239, 3.347, 19.786], [6.195, 10.598, 19.79], [3.693, 6.976, 19.747], [3.673, 3.339, 19.784], [3.679, 10.585, 19.772], [2.392, 8.753, 20.976], [2.389, 5.169, 20.972], [2.382, 1.539, 21.064], [7.507, 8.794, 21.007], [7.51, 5.15, 21.117], [7.519, 1.515, 21.007], [4.965, 8.77, 21.076], [4.954, 5.145, 20.972], [4.946, 1.556, 21.043], [1.088, 6.999, 22.282], [1.097, 3.346, 22.27], [1.131, 10.55, 22.244], [6.256, 6.967, 22.27], [6.255, 3.296, 22.295], [6.201, 10.648, 22.278], [3.708, 6.934, 22.248], [3.657, 3.369, 22.269], [3.678, 10.603, 22.197]]}, "structure_relaxed_in_r2scan": {"lattice_angstrom": [[7.693, 0.0, 0.0], [0.0, 10.879, 0.0], [0.282, 4.038, 38.067]], "species": ["V", "V", "V", "V", "V", "V", "V", "V", "V", "Ni", "Ni", "Ni", "Ni", "Ni", "Ni", "Ni", "Ni", "Ni", "Si", "Si", "Si", "Si", "Si", "Ni", "Si", "Si", "Si", "Ni", "Si", "Ni", "Si", "Ni", "Ni", "Ni", "Ni", "Si", "Ni", "Si", "Ni", "Si", "Ni", "Si", "Si", "Si", "Si", "Si", "Si", "Si", "Si", "Si", "Si", "Si", "Si", "Si", "Si", "Si", "Si", "Si", "Si", "Si", "Si", "Si", "Si", "Si", "Si", "Si", "Si", "Si", "Si", "Si", "Si", "Si", "Si", "Si", "Si", "Si", "Si", "Si", "Si", "Si", "Si", "Si", "Si", "Si", "Si", "Si", "Si", "Si", "Si", "Si", "Si", "Si", "Si", "Si", "Si", "Si", "Si", "Si", "Si", "Si", "Si", "Si", "Si", "Si", "Si", "Si", "Si", "Si", "Si", "Si", "Si", "Si", "Si", "Si", "Si", "Si", "Si", "Si", "Si", "Si", "Si", "Si", "Si", "Si", "Si", "Ni", "Si", "Si", "Ni", "Si", "Ni", "Si", "Si", "Ni", "Ni", "Si", "Si", "Si", "Ni", "Si", "Ni", "Ni", "Ni", "Ni", "Ni", "Si", "Si", "Si", "Si", "Ni", "Ni", "Ni", "Ni", "Ni", "Ni", "Ni", "Ni", "Ni", "V", "V", "V", "V", "V", "V", "V", "V", "V", "Ni", "Ni", "Ni", "Ni", "Ni", "Ni", "Ni", "Ni", "Ni", "Ni", "Ni", "Ni", "Ni", "Ni", "Ni", "Ni", "Ni", "Ni", "V", "V", "V", "V", "V", "V", "V", "V", "V", "Ni", "Ni", "Ni", "Ni", "Ni", "Ni", "Ni", "Ni", "Ni", "Ni", "Ni", "Ni", "Ni", "Ni", "Ni", "Ni", "Ni", "Ni"], "cartesian_positions_angstrom": [[2.041, 1.146, -14.805], [2.251, 4.734, -14.755], [7.132, 4.8, -14.712], [4.805, 1.112, -14.755], [7.311, 8.308, -14.728], [4.545, 8.422, -14.589], [2.094, 8.341, -14.529], [4.677, 4.734, -14.496], [7.264, 1.093, -14.375], [3.427, 6.581, -13.426], [0.949, 10.083, -13.267], [5.961, 2.994, -13.23], [0.876, 6.223, -13.253], [3.457, 10.491, -13.218], [0.835, 3.429, -13.175], [3.449, 2.64, -13.165], [5.985, 9.754, -13.144], [5.983, 6.795, -13.206], [1.562, 1.334, -12.454], [2.759, 4.762, -12.304], [6.792, 4.851, -12.23], [5.308, 0.972, -12.361], [0.028, 8.24, -12.247], [2.348, 8.341, -11.922], [3.977, 6.887, -11.335], [7.503, 2.616, -11.184], [4.282, 9.691, -11.214], [7.302, 11.184, -11.56], [4.504, 3.219, -11.114], [2.071, 3.095, -10.937], [1.7, 10.228, -11.013], [7.539, 6.414, -10.827], [5.809, 8.15, -11.103], [3.425, 1.029, -11.045], [3.526, 5.081, -9.971], [1.908, 7.037, -9.948], [6.292, 4.207, -9.951], [1.044, 4.761, -9.788], [5.834, 1.602, -9.925], [5.59, 6.427, -9.591], [5.718, 9.796, -9.21], [0.02, 0.214, -9.365], [1.979, 1.543, -9.239], [4.121, 0.457, -8.997], [5.72, 7.954, -7.759], [1.908, 8.158, -7.837], [5.698, 2.7, -7.883], [3.843, 4.204, -7.807], [0.018, 4.086, -7.715], [3.876, 9.454, -7.619], [-0.071, 9.442, -7.687], [1.978, 2.844, -7.364], [5.777, 6.794, -5.731], [5.782, 1.408, -5.838], [1.941, 6.826, -5.834], [1.924, 1.274, -5.681], [-0.043, -0.038, -5.777], [0.008, 5.46, -5.793], [3.889, -0.016, -5.735], [3.865, 5.447, -5.805], [0.0, 9.519, -3.846], [0.0, 4.08, -3.846], [3.846, 9.519, -3.846], [3.846, 4.08, -3.846], [1.923, 2.72, -3.846], [1.923, 8.159, -3.846], [5.77, 2.72, -3.846], [5.77, 8.159, -3.846], [1.923, 1.36, -1.923], [1.923, 6.8, -1.923], [5.77, 1.36, -1.923], [5.77, 6.8, -1.923], [3.846, 5.44, -1.923], [3.846, 0.0, -1.923], [0.0, 5.44, -1.923], [0.0, 0.0, -1.923], [3.846, 4.08, 0.0], [3.846, 9.519, 0.0], [0.0, 4.08, 0.0], [0.0, 9.519, 0.0], [5.77, 8.159, 0.0], [5.77, 2.72, 0.0], [1.923, 8.159, 0.0], [1.923, 2.72, 0.0], [5.77, 6.8, 1.923], [5.77, 1.36, 1.923], [1.923, 6.8, 1.923], [1.923, 1.36, 1.923], [0.0, 0.0, 1.923], [0.0, 5.44, 1.923], [3.846, 0.0, 1.923], [3.846, 5.44, 1.923], [0.0, 9.519, 3.846], [0.0, 4.08, 3.846], [3.846, 9.519, 3.846], [3.846, 4.08, 3.846], [1.923, 2.72, 3.846], [1.923, 8.159, 3.846], [5.77, 2.72, 3.846], [5.77, 8.159, 3.846], [1.929, 1.377, 5.758], [1.886, 6.802, 5.799], [5.772, 1.323, 5.749], [5.778, 6.802, 5.779], [3.841, 5.453, 5.752], [3.829, -0.005, 5.763], [-0.014, 5.405, 5.791], [0.017, 0.013, 5.788], [3.926, 4.032, 7.616], [5.792, 8.215, 7.674], [3.775, 9.464, 7.648], [7.68, 4.017, 7.715], [1.962, 2.721, 7.683], [1.804, 8.168, 7.746], [5.78, 2.618, 7.694], [7.634, 9.63, 7.782], [4.079, 5.654, 9.256], [1.937, 1.273, 9.526], [-0.045, 5.35, 9.635], [5.968, 7.05, 9.697], [1.993, 6.684, 9.6], [5.554, 1.337, 9.683], [3.931, 10.55, 9.71], [0.168, 10.716, 9.94], [4.344, 8.607, 11.093], [3.476, 1.325, 11.198], [3.718, 5.146, 11.436], [1.02, 8.98, 11.439], [6.974, 1.48, 11.464], [1.334, 2.552, 11.444], [1.4, 5.003, 11.546], [5.052, 2.901, 11.579], [7.044, 4.093, 11.668], [6.488, 8.221, 11.775], [2.586, 7.261, 11.692], [6.116, 10.483, 12.449], [3.329, 10.475, 12.596], [0.445, 6.842, 12.575], [3.017, 3.382, 12.603], [4.79, 6.784, 12.813], [5.219, 4.624, 13.152], [4.979, 1.434, 13.332], [4.798, 8.936, 13.489], [2.128, 8.861, 13.496], [7.596, 5.031, 13.691], [7.462, 1.553, 13.682], [2.236, 5.202, 13.75], [2.554, 1.558, 13.79], [7.551, 8.938, 13.808], [6.209, 7.03, 14.643], [3.58, 6.915, 14.752], [1.202, 3.216, 14.806], [1.124, 10.804, 14.771], [6.285, 10.607, 14.78], [1.027, 7.01, 14.824], [6.305, 3.201, 14.828], [3.635, 10.635, 14.852], [3.734, 3.351, 14.898], [5.009, 5.16, 16.002], [4.954, 1.534, 16.097], [4.926, 8.773, 16.071], [2.398, 8.785, 16.064], [7.495, 5.111, 16.092], [2.409, 5.137, 16.203], [7.519, 1.531, 16.217], [7.531, 8.799, 16.238], [2.443, 1.537, 16.283], [3.683, 10.569, 17.328], [3.687, 6.979, 17.264], [3.692, 3.359, 17.351], [1.128, 10.599, 17.341], [1.101, 6.954, 17.32], [1.112, 3.346, 17.361], [6.236, 10.596, 17.317], [6.246, 6.958, 17.258], [6.243, 3.35, 17.329], [2.399, 8.763, 18.501], [2.407, 5.172, 18.538], [2.404, 1.539, 18.601], [7.518, 8.78, 18.559], [7.521, 5.164, 18.574], [7.519, 1.52, 18.56], [4.971, 8.766, 18.532], [4.965, 5.172, 18.48], [4.958, 1.528, 18.531], [1.089, 6.965, 19.794], [1.104, 3.352, 19.814], [1.14, 10.585, 19.788], [6.25, 6.962, 19.777], [6.253, 3.348, 19.792], [6.212, 10.599, 19.798], [3.698, 6.968, 19.751], [3.68, 3.35, 19.79], [3.682, 10.587, 19.784], [2.398, 8.754, 20.988], [2.403, 5.174, 20.982], [2.387, 1.537, 21.092], [7.514, 8.798, 21.023], [7.526, 5.155, 21.141], [7.522, 1.507, 21.02], [4.971, 8.768, 21.088], [4.965, 5.151, 20.984], [4.957, 1.561, 21.054], [1.095, 7.013, 22.293], [1.106, 3.335, 22.282], [1.124, 10.551, 22.25], [6.258, 6.974, 22.281], [6.261, 3.309, 22.306], [6.202, 10.635, 22.285], [3.706, 6.937, 22.251], [3.666, 3.358, 22.284], [3.686, 10.602, 22.212]]}}, {"contact_face": "(001)", "contact_strains_percent": [2.6, 2.5], "area_angstrom2": 83.7, "formula": "Ni73Si104V28", "electron_barrier_eV": 0.5, "hole_barrier_eV": 0.62, "interface_energy_J_per_m2": -0.21, "depth_of_the_deepest_atom_whose_bonding_differs_from_the_bulks_angstrom": 4.2, "k_mesh": [4, 4, 1], "largest_force_eV_per_angstrom": 0.089, "relaxation_settled": true, "thickest_mixed_layer_angstrom": 3.5, "contact_atoms": 101, "contact_atoms_over_3.6_angstrom_from_the_semiconductors": 43, "structure_from_the_learned_potential": {"lattice_angstrom": [[7.693, 0.0, 0.0], [0.0, 10.879, 0.0], [2.821, 2.442, 36.659]], "species": ["V", "V", "V", "V", "V", "V", "V", "V", "V", "Ni", "Si", "Ni", "Ni", "Ni", "Ni", "Ni", "Ni", "Ni", "Si", "Ni", "Si", "Si", "Si", "Ni", "Ni", "Ni", "Si", "Si", "Si", "Si", "Ni", "Si", "Ni", "Ni", "Ni", "Ni", "Ni", "Si", "Si", "V", "Si", "Si", "Si", "Si", "Si", "Si", "Si", "Si", "Si", "Si", "Si", "Si", "Si", "Si", "Si", "Si", "Si", "Si", "Si", "Si", "Si", "Si", "Si", "Si", "Si", "Si", "Si", "Si", "Si", "Si", "Si", "Si", "Si", "Si", "Si", "Si", "Si", "Si", "Si", "Si", "Si", "Si", "Si", "Si", "Si", "Si", "Si", "Si", "Si", "Si", "Si", "Si", "Si", "Si", "Si", "Si", "Si", "Si", "Si", "Si", "Si", "Si", "Si", "Si", "Si", "Si", "Si", "Si", "Si", "Si", "Si", "Si", "Si", "Si", "Si", "Si", "Si", "Si", "Si", "Si", "Si", "Si", "Si", "Ni", "Ni", "Ni", "Si", "Ni", "Si", "Si", "Ni", "Si", "Si", "Ni", "Ni", "Ni", "Ni", "Ni", "Si", "Si", "Si", "Si", "Ni", "Ni", "Ni", "Ni", "Ni", "Ni", "Ni", "Ni", "Ni", "V", "V", "V", "V", "V", "V", "V", "V", "V", "Ni", "Ni", "Ni", "Ni", "Ni", "Ni", "Ni", "Ni", "Ni", "Ni", "Ni", "Ni", "Ni", "Ni", "Ni", "Ni", "Ni", "Ni", "V", "V", "V", "V", "V", "V", "V", "V", "V", "Ni", "Ni", "Ni", "Ni", "Ni", "Ni", "Ni", "Ni", "Ni", "Ni", "Ni", "Ni", "Ni", "Ni", "Ni", "Ni", "Ni", "Ni"], "cartesian_positions_angstrom": [[6.422, 6.643, -14.452], [0.57, 1.893, -14.343], [2.182, 7.811, -14.354], [5.69, 9.167, -14.278], [1.34, 10.218, -14.252], [3.11, 5.477, -14.385], [-0.341, 4.296, -14.256], [3.97, 2.957, -14.23], [4.876, 0.665, -14.139], [6.211, 2.459, -13.02], [3.533, 9.697, -13.037], [0.879, 6.133, -13.107], [1.91, 3.775, -12.998], [-0.139, 8.47, -12.967], [7.108, 0.12, -12.829], [2.629, 1.231, -12.86], [5.096, 4.762, -12.846], [4.345, 7.312, -12.839], [6.447, 6.448, -12.067], [2.088, 8.211, -11.989], [0.615, 2.11, -11.864], [1.399, 10.445, -11.74], [2.805, 5.808, -11.906], [4.701, 1.146, -11.46], [-0.131, 4.312, -11.661], [5.4, 9.471, -11.671], [3.375, 3.048, -11.396], [5.856, 3.089, -10.911], [-0.307, 8.892, -10.71], [3.857, 8.179, -10.631], [0.54, 6.763, -10.69], [3.944, 10.549, -9.903], [4.549, 4.803, -10.271], [2.226, 1.198, -10.219], [1.985, 4.633, -10.2], [5.854, 7.286, -9.99], [0.271, 2.676, -9.658], [6.927, 5.208, -9.648], [5.876, 1.16, -9.463], [1.808, 9.307, -9.542], [0.338, 0.322, -9.324], [2.161, 6.816, -9.239], [4.331, 6.353, -8.662], [3.881, 4.031, -7.987], [1.938, 2.626, -8.068], [3.858, 9.615, -7.65], [5.722, 2.623, -7.62], [5.737, 8.172, -7.762], [-0.092, 4.05, -7.711], [0.011, 9.551, -7.6], [1.931, 8.242, -7.365], [5.777, 6.805, -5.8], [5.753, 1.336, -5.698], [1.968, 6.683, -5.678], [1.916, 1.468, -5.889], [0.024, 0.061, -5.728], [-0.004, 5.417, -5.784], [3.801, 0.065, -5.74], [3.894, 5.344, -5.888], [0.0, 9.519, -3.846], [0.0, 4.08, -3.846], [3.846, 9.519, -3.846], [3.846, 4.08, -3.846], [1.923, 2.72, -3.846], [1.923, 8.159, -3.846], [5.77, 2.72, -3.846], [5.77, 8.159, -3.846], [1.923, 1.36, -1.923], [1.923, 6.8, -1.923], [5.77, 1.36, -1.923], [5.77, 6.8, -1.923], [3.846, 5.44, -1.923], [3.846, 0.0, -1.923], [0.0, 5.44, -1.923], [0.0, 0.0, -1.923], [3.846, 4.08, 0.0], [3.846, 9.519, 0.0], [0.0, 4.08, 0.0], [0.0, 9.519, 0.0], [5.77, 8.159, 0.0], [5.77, 2.72, 0.0], [1.923, 8.159, 0.0], [1.923, 2.72, 0.0], [5.77, 6.8, 1.923], [5.77, 1.36, 1.923], [1.923, 6.8, 1.923], [1.923, 1.36, 1.923], [0.0, 0.0, 1.923], [0.0, 5.44, 1.923], [3.846, 0.0, 1.923], [3.846, 5.44, 1.923], [0.0, 9.519, 3.846], [0.0, 4.08, 3.846], [3.846, 9.519, 3.846], [3.846, 4.08, 3.846], [1.923, 2.72, 3.846], [1.923, 8.159, 3.846], [5.77, 2.72, 3.846], [5.77, 8.159, 3.846], [1.927, 1.371, 5.768], [1.907, 6.824, 5.841], [5.775, 1.314, 5.687], [5.763, 6.786, 5.796], [3.825, 5.453, 5.813], [3.836, -0.004, 5.743], [0.005, 5.452, 5.768], [0.01, -0.009, 5.759], [5.799, 2.744, 7.502], [3.807, 9.436, 7.588], [7.614, 9.512, 7.674], [1.973, 2.723, 7.707], [0.029, 4.073, 7.667], [5.736, 8.115, 7.749], [3.902, 4.09, 7.752], [1.865, 8.187, 7.819], [5.64, 1.381, 9.344], [3.884, 10.754, 9.471], [1.872, 1.2, 9.499], [7.536, 0.019, 9.571], [7.172, 5.145, 9.685], [5.803, 7.09, 9.908], [4.295, 4.817, 10.004], [2.04, 7.59, 10.16], [4.276, 2.556, 10.798], [3.917, 6.721, 11.071], [0.135, 6.902, 11.137], [6.201, 3.541, 11.264], [6.533, 1.243, 11.418], [3.729, 9.022, 11.327], [2.035, 2.575, 11.426], [2.879, 0.369, 11.447], [7.188, 9.473, 11.421], [0.98, 4.764, 11.504], [3.188, 4.47, 12.085], [1.585, 9.045, 12.23], [5.776, 7.92, 12.183], [5.124, 10.323, 12.507], [0.148, 2.907, 12.642], [0.812, 0.57, 12.674], [2.329, 6.687, 12.678], [4.412, 1.604, 12.803], [6.481, 5.766, 12.752], [5.516, 3.709, 13.547], [3.693, 8.477, 13.638], [4.45, 6.094, 13.676], [0.307, 7.316, 13.681], [2.277, 2.451, 13.754], [7.232, 9.707, 13.7], [1.157, 4.891, 13.768], [2.915, -0.018, 13.785], [6.432, 1.226, 13.845], [5.85, 7.876, 14.906], [5.076, 10.279, 14.988], [1.615, 9.105, 14.969], [3.344, 4.313, 15.007], [7.648, 3.05, 15.105], [0.831, 0.665, 15.147], [4.263, 1.842, 15.199], [2.422, 6.714, 15.136], [6.741, 5.47, 15.153], [6.363, 1.248, 16.306], [2.937, 0.032, 16.259], [7.176, 9.699, 16.198], [5.482, 3.671, 16.248], [2.098, 2.474, 16.284], [4.608, 6.084, 16.221], [1.213, 4.866, 16.276], [3.775, 8.502, 16.186], [0.313, 7.296, 16.216], [4.214, 1.858, 17.543], [0.798, 0.638, 17.504], [5.063, 10.314, 17.436], [3.363, 4.278, 17.462], [7.625, 3.057, 17.511], [2.478, 6.687, 17.488], [6.762, 5.472, 17.509], [1.627, 9.094, 17.399], [5.895, 7.895, 17.398], [2.066, 2.462, 18.749], [6.353, 1.247, 18.759], [2.92, 0.031, 18.704], [1.212, 4.86, 18.738], [5.5, 3.663, 18.753], [0.337, 7.274, 18.69], [4.626, 6.098, 18.699], [7.181, 9.712, 18.662], [3.771, 8.505, 18.653], [4.22, 1.851, 20.002], [0.778, 0.64, 19.975], [5.054, 10.324, 19.925], [3.375, 4.268, 19.954], [7.628, 3.049, 20.03], [2.488, 6.676, 19.967], [6.761, 5.461, 19.997], [1.616, 9.085, 19.871], [5.914, 7.908, 19.902], [2.09, 2.468, 21.221], [6.346, 1.247, 21.244], [2.894, 0.031, 21.151], [1.225, 4.869, 21.186], [5.505, 3.653, 21.249], [0.331, 7.258, 21.177], [4.648, 6.101, 21.161], [7.18, 9.723, 21.16], [3.756, 8.499, 21.097]]}, "structure_relaxed_in_r2scan": {"lattice_angstrom": [[7.693, 0.0, 0.0], [0.0, 10.879, 0.0], [2.805, 2.455, 36.681]], "species": ["V", "V", "V", "V", "V", "V", "V", "V", "V", "Ni", "Si", "Ni", "Ni", "Ni", "Ni", "Ni", "Ni", "Ni", "Si", "Ni", "Si", "Si", "Si", "Ni", "Ni", "Ni", "Si", "Si", "Si", "Si", "Ni", "Si", "Ni", "Ni", "Ni", "Ni", "Ni", "Si", "Si", "V", "Si", "Si", "Si", "Si", "Si", "Si", "Si", "Si", "Si", "Si", "Si", "Si", "Si", "Si", "Si", "Si", "Si", "Si", "Si", "Si", "Si", "Si", "Si", "Si", "Si", "Si", "Si", "Si", "Si", "Si", "Si", "Si", "Si", "Si", "Si", "Si", "Si", "Si", "Si", "Si", "Si", "Si", "Si", "Si", "Si", "Si", "Si", "Si", "Si", "Si", "Si", "Si", "Si", "Si", "Si", "Si", "Si", "Si", "Si", "Si", "Si", "Si", "Si", "Si", "Si", "Si", "Si", "Si", "Si", "Si", "Si", "Si", "Si", "Si", "Si", "Si", "Si", "Si", "Si", "Si", "Si", "Si", "Si", "Ni", "Ni", "Ni", "Si", "Ni", "Si", "Si", "Ni", "Si", "Si", "Ni", "Ni", "Ni", "Ni", "Ni", "Si", "Si", "Si", "Si", "Ni", "Ni", "Ni", "Ni", "Ni", "Ni", "Ni", "Ni", "Ni", "V", "V", "V", "V", "V", "V", "V", "V", "V", "Ni", "Ni", "Ni", "Ni", "Ni", "Ni", "Ni", "Ni", "Ni", "Ni", "Ni", "Ni", "Ni", "Ni", "Ni", "Ni", "Ni", "Ni", "V", "V", "V", "V", "V", "V", "V", "V", "V", "Ni", "Ni", "Ni", "Ni", "Ni", "Ni", "Ni", "Ni", "Ni", "Ni", "Ni", "Ni", "Ni", "Ni", "Ni", "Ni", "Ni", "Ni"], "cartesian_positions_angstrom": [[6.457, 6.667, -14.474], [0.584, 1.884, -14.354], [2.188, 7.83, -14.352], [5.705, 9.152, -14.284], [1.364, 10.224, -14.27], [3.136, 5.442, -14.405], [-0.315, 4.301, -14.263], [4.0, 2.962, -14.217], [4.911, 0.664, -14.136], [6.22, 2.483, -13.036], [3.546, 9.698, -13.042], [0.917, 6.139, -13.113], [1.913, 3.745, -13.022], [-0.1, 8.488, -13.011], [7.155, 0.138, -12.858], [2.657, 1.221, -12.881], [5.112, 4.789, -12.835], [4.343, 7.297, -12.87], [6.465, 6.504, -12.086], [2.1, 8.22, -11.957], [0.617, 2.109, -11.863], [1.418, 10.452, -11.739], [2.853, 5.74, -11.922], [4.682, 1.161, -11.462], [-0.11, 4.316, -11.659], [5.454, 9.431, -11.72], [3.33, 3.06, -11.352], [5.832, 3.116, -10.935], [-0.247, 8.858, -10.748], [3.885, 8.234, -10.628], [0.524, 6.702, -10.683], [3.94, 10.58, -9.86], [4.518, 4.775, -10.216], [2.229, 1.216, -10.23], [2.003, 4.695, -10.156], [5.868, 7.316, -10.001], [0.239, 2.672, -9.638], [6.88, 5.193, -9.654], [5.872, 1.169, -9.461], [1.833, 9.349, -9.516], [0.321, 0.312, -9.372], [2.186, 6.888, -9.266], [4.337, 6.386, -8.68], [3.84, 4.046, -8.011], [1.95, 2.576, -8.111], [3.876, 9.614, -7.624], [5.675, 2.619, -7.62], [5.753, 8.164, -7.736], [-0.143, 4.036, -7.726], [0.008, 9.575, -7.602], [1.928, 8.291, -7.335], [5.776, 6.796, -5.796], [5.735, 1.338, -5.694], [1.962, 6.678, -5.691], [1.899, 1.481, -5.894], [0.009, 0.067, -5.722], [-0.006, 5.397, -5.794], [3.786, 0.068, -5.726], [3.891, 5.332, -5.894], [0.0, 9.519, -3.846], [0.0, 4.08, -3.846], [3.846, 9.519, -3.846], [3.846, 4.08, -3.846], [1.923, 2.72, -3.846], [1.923, 8.159, -3.846], [5.77, 2.72, -3.846], [5.77, 8.159, -3.846], [1.923, 1.36, -1.923], [1.923, 6.8, -1.923], [5.77, 1.36, -1.923], [5.77, 6.8, -1.923], [3.846, 5.44, -1.923], [3.846, 0.0, -1.923], [0.0, 5.44, -1.923], [0.0, 0.0, -1.923], [3.846, 4.08, 0.0], [3.846, 9.519, 0.0], [0.0, 4.08, 0.0], [0.0, 9.519, 0.0], [5.77, 8.159, 0.0], [5.77, 2.72, 0.0], [1.923, 8.159, 0.0], [1.923, 2.72, 0.0], [5.77, 6.8, 1.923], [5.77, 1.36, 1.923], [1.923, 6.8, 1.923], [1.923, 1.36, 1.923], [0.0, 0.0, 1.923], [0.0, 5.44, 1.923], [3.846, 0.0, 1.923], [3.846, 5.44, 1.923], [0.0, 9.519, 3.846], [0.0, 4.08, 3.846], [3.846, 9.519, 3.846], [3.846, 4.08, 3.846], [1.923, 2.72, 3.846], [1.923, 8.159, 3.846], [5.77, 2.72, 3.846], [5.77, 8.159, 3.846], [1.921, 1.372, 5.773], [1.898, 6.816, 5.828], [5.771, 1.32, 5.701], [5.761, 6.782, 5.794], [3.821, 5.451, 5.804], [3.831, -0.005, 5.746], [0.003, 5.444, 5.76], [0.005, -0.007, 5.763], [5.796, 2.749, 7.522], [3.788, 9.405, 7.573], [7.598, 9.521, 7.681], [1.978, 2.724, 7.709], [0.033, 4.077, 7.668], [5.733, 8.1, 7.755], [3.897, 4.106, 7.756], [1.84, 8.156, 7.813], [5.61, 1.381, 9.36], [3.862, 10.747, 9.433], [1.86, 1.191, 9.493], [7.522, 0.026, 9.59], [7.178, 5.159, 9.691], [5.82, 7.083, 9.917], [4.287, 4.831, 10.014], [2.035, 7.638, 10.171], [4.331, 2.619, 10.838], [3.911, 6.732, 11.063], [0.162, 6.899, 11.17], [6.271, 3.557, 11.264], [6.513, 1.224, 11.438], [3.714, 9.022, 11.328], [2.089, 2.573, 11.43], [2.912, 0.373, 11.424], [7.169, 9.435, 11.406], [0.988, 4.728, 11.488], [3.177, 4.471, 12.107], [1.573, 9.093, 12.227], [5.773, 7.9, 12.201], [5.113, 10.296, 12.524], [0.188, 2.86, 12.647], [0.83, 0.551, 12.657], [2.329, 6.705, 12.661], [4.42, 1.588, 12.808], [6.541, 5.745, 12.778], [5.557, 3.697, 13.538], [3.682, 8.478, 13.64], [4.471, 6.104, 13.686], [0.331, 7.346, 13.704], [2.329, 2.468, 13.754], [7.233, 9.724, 13.7], [1.15, 4.896, 13.751], [2.919, -0.024, 13.776], [6.436, 1.226, 13.866], [5.858, 7.874, 14.887], [5.084, 10.29, 14.981], [1.62, 9.106, 14.949], [3.364, 4.311, 14.998], [7.651, 3.063, 15.088], [0.842, 0.689, 15.147], [4.281, 1.863, 15.212], [2.455, 6.704, 15.132], [6.743, 5.482, 15.177], [6.378, 1.25, 16.317], [2.949, 0.047, 16.258], [7.19, 9.71, 16.193], [5.499, 3.675, 16.264], [2.11, 2.47, 16.289], [4.612, 6.096, 16.231], [1.215, 4.877, 16.273], [3.782, 8.516, 16.178], [0.33, 7.3, 16.216], [4.222, 1.86, 17.554], [0.811, 0.64, 17.499], [5.074, 10.317, 17.436], [3.375, 4.288, 17.455], [7.63, 3.066, 17.516], [2.48, 6.7, 17.484], [6.771, 5.488, 17.531], [1.634, 9.102, 17.39], [5.905, 7.902, 17.386], [2.076, 2.465, 18.759], [6.363, 1.254, 18.771], [2.932, 0.032, 18.709], [1.227, 4.873, 18.74], [5.51, 3.67, 18.764], [0.352, 7.286, 18.7], [4.629, 6.106, 18.71], [7.186, 9.72, 18.669], [3.781, 8.515, 18.655], [4.226, 1.862, 20.028], [0.784, 0.649, 19.991], [5.064, 10.336, 19.939], [3.38, 4.272, 19.962], [7.644, 3.062, 20.051], [2.497, 6.686, 19.977], [6.77, 5.468, 20.02], [1.615, 9.094, 19.876], [5.926, 7.911, 19.902], [2.094, 2.48, 21.237], [6.356, 1.26, 21.252], [2.907, 0.032, 21.153], [1.233, 4.882, 21.196], [5.518, 3.665, 21.269], [0.341, 7.279, 21.199], [4.658, 6.099, 21.171], [7.173, 9.728, 21.178], [3.765, 8.509, 21.105]]}}, {"contact_face": "(101)", "contact_strains_percent": [2.6, -3.1], "area_angstrom2": 41.8, "formula": "Ni39Si47V15", "electron_barrier_eV": 0.49, "hole_barrier_eV": 0.63, "interface_energy_J_per_m2": -0.07, "depth_of_the_deepest_atom_whose_bonding_differs_from_the_bulks_angstrom": 3.9, "k_mesh": [4, 4, 1], "largest_force_eV_per_angstrom": 0.091, "relaxation_settled": true, "thickest_mixed_layer_angstrom": 2.9, "contact_atoms": 54, "contact_atoms_over_3.6_angstrom_from_the_semiconductors": 25, "structure_from_the_learned_potential": {"lattice_angstrom": [[3.846, 5.44, 0.0], [-3.846, 5.44, 0.0], [1.46, 3.812, 34.915]], "species": ["Ni", "Ni", "Ni", "Ni", "Ni", "Ni", "V", "V", "V", "Ni", "Ni", "Ni", "Ni", "Ni", "Ni", "Si", "Si", "Si", "Si", "Si", "Ni", "Si", "Ni", "Si", "Si", "Si", "Si", "Si", "Si", "Si", "Si", "Si", "Si", "Si", "Si", "Si", "Si", "Si", "Si", "Si", "Si", "Si", "Si", "Si", "Si", "Si", "Si", "Si", "Si", "Si", "Si", "Si", "Si", "Si", "Si", "Si", "Si", "Si", "Si", "Ni", "Ni", "Si", "Si", "Si", "Si", "Ni", "Ni", "Ni", "Ni", "Ni", "Si", "V", "V", "V", "Ni", "Ni", "Ni", "Ni", "Ni", "Ni", "V", "V", "V", "Ni", "Ni", "Ni", "Ni", "Ni", "Ni", "V", "V", "V", "Ni", "Ni", "Ni", "Ni", "Ni", "Ni", "V", "V", "V"], "cartesian_positions_angstrom": [[-2.714, 6.255, -14.571], [1.134, 4.444, -14.572], [-2.715, 2.621, -14.558], [-0.382, 2.624, -13.73], [-0.388, 6.256, -13.743], [-4.219, 4.439, -13.749], [-1.903, 8.069, -13.092], [-1.901, 4.435, -13.085], [-1.884, 0.812, -13.073], [-3.443, 6.262, -12.124], [0.357, 4.467, -12.168], [0.364, 8.017, -12.143], [-1.134, 2.609, -11.156], [-1.222, 6.266, -11.039], [-1.165, 9.904, -11.369], [1.237, 2.694, -10.767], [-2.819, 4.329, -10.823], [1.054, 6.273, -10.781], [-0.917, 1.072, -9.331], [-0.444, 4.437, -9.918], [-0.091, 8.172, -9.468], [-2.358, 6.173, -9.068], [1.782, 4.402, -9.109], [-3.744, 4.437, -8.03], [-1.948, 2.58, -7.804], [-0.01, 3.994, -7.624], [-1.852, 8.013, -7.732], [-1.894, 6.806, -5.729], [1.908, 6.798, -5.785], [-3.84, 5.432, -5.819], [0.002, 5.435, -5.765], [0.0, 9.519, -3.846], [0.0, 4.08, -3.846], [1.923, 2.72, -3.846], [-1.923, 2.72, -3.846], [-1.923, 6.8, -1.923], [1.923, 6.8, -1.923], [-3.846, 5.44, -1.923], [0.0, 5.44, -1.923], [0.0, 9.519, 0.0], [0.0, 4.08, 0.0], [-1.923, 8.159, 0.0], [-1.923, 2.72, 0.0], [-1.923, 6.8, 1.923], [1.923, 6.8, 1.923], [-3.846, 5.44, 1.923], [0.0, 5.44, 1.923], [0.0, 9.519, 3.846], [0.0, 4.08, 3.846], [-1.923, 8.159, 3.846], [-1.923, 2.72, 3.846], [-1.91, 6.782, 5.737], [1.895, 6.839, 5.845], [-3.863, 5.467, 5.767], [0.004, 5.442, 5.75], [-0.073, 9.714, 7.799], [1.886, 2.673, 7.658], [-0.036, 4.072, 7.659], [1.87, 8.083, 7.92], [-0.445, 0.988, 8.77], [-0.129, 7.998, 9.281], [-0.057, 5.487, 9.537], [-2.17, 6.563, 9.555], [3.049, 4.72, 10.158], [-0.437, 2.81, 10.231], [1.622, 6.635, 10.635], [-2.176, 4.398, 10.664], [1.884, 2.888, 10.942], [0.222, 0.959, 11.447], [0.241, 4.569, 11.567], [0.229, 8.269, 11.745], [-1.32, 6.286, 12.269], [2.464, 4.745, 12.532], [-1.254, 2.796, 12.555], [0.946, 6.463, 13.157], [-2.86, 4.631, 13.137], [1.009, 2.768, 13.192], [-0.538, 8.256, 13.977], [-0.515, 4.634, 13.971], [-0.523, 1.001, 13.992], [1.755, 4.614, 14.832], [-2.089, 2.82, 14.823], [-2.05, 6.438, 14.762], [0.232, 10.074, 15.557], [0.228, 2.801, 15.564], [0.23, 6.444, 15.574], [-1.272, 4.633, 16.369], [-1.274, 8.244, 16.375], [2.568, 6.439, 16.383], [1.031, 4.62, 17.17], [1.03, 8.254, 17.166], [-2.811, 6.437, 17.159], [-0.507, 10.064, 17.944], [-0.508, 2.812, 17.947], [-0.507, 6.439, 17.958], [-2.009, 4.626, 18.762], [1.838, 2.81, 18.764], [1.835, 6.441, 18.769], [0.306, 4.623, 19.523], [0.3, 8.25, 19.537], [0.306, 0.998, 19.514]]}, "structure_relaxed_in_r2scan": {"lattice_angstrom": [[3.846, 5.44, 0.0], [-3.846, 5.44, 0.0], [1.599, 3.917, 34.879]], "species": ["Ni", "Ni", "Ni", "Ni", "Ni", "Ni", "V", "V", "V", "Ni", "Ni", "Ni", "Ni", "Ni", "Ni", "Si", "Si", "Si", "Si", "Si", "Ni", "Si", "Ni", "Si", "Si", "Si", "Si", "Si", "Si", "Si", "Si", "Si", "Si", "Si", "Si", "Si", "Si", "Si", "Si", "Si", "Si", "Si", "Si", "Si", "Si", "Si", "Si", "Si", "Si", "Si", "Si", "Si", "Si", "Si", "Si", "Si", "Si", "Si", "Si", "Ni", "Ni", "Si", "Si", "Si", "Si", "Ni", "Ni", "Ni", "Ni", "Ni", "Si", "V", "V", "V", "Ni", "Ni", "Ni", "Ni", "Ni", "Ni", "V", "V", "V", "Ni", "Ni", "Ni", "Ni", "Ni", "Ni", "V", "V", "V", "Ni", "Ni", "Ni", "Ni", "Ni", "Ni", "V", "V", "V"], "cartesian_positions_angstrom": [[-2.712, 6.199, -14.511], [1.135, 4.386, -14.502], [-2.706, 2.576, -14.494], [-0.365, 2.571, -13.665], [-0.367, 6.201, -13.684], [-4.208, 4.386, -13.676], [-1.886, 8.023, -13.029], [-1.882, 4.4, -13.04], [-1.865, 0.748, -13.01], [-3.439, 6.198, -12.068], [0.365, 4.425, -12.083], [0.388, 7.952, -12.09], [-1.1, 2.556, -11.079], [-1.209, 6.241, -11.012], [-1.142, 9.812, -11.325], [1.232, 2.636, -10.679], [-2.79, 4.271, -10.794], [1.079, 6.238, -10.687], [-0.864, 1.032, -9.25], [-0.443, 4.421, -9.884], [-0.019, 8.132, -9.413], [-2.212, 6.104, -8.966], [1.783, 4.39, -9.097], [-3.756, 4.469, -8.051], [-1.933, 2.522, -7.8], [-0.054, 4.018, -7.603], [-1.876, 8.022, -7.733], [-1.916, 6.82, -5.733], [1.92, 6.787, -5.766], [-3.834, 5.414, -5.818], [-0.012, 5.453, -5.746], [0.0, 9.519, -3.846], [0.0, 4.08, -3.846], [1.923, 2.72, -3.846], [-1.923, 2.72, -3.846], [-1.923, 6.8, -1.923], [1.923, 6.8, -1.923], [-3.846, 5.44, -1.923], [0.0, 5.44, -1.923], [0.0, 9.519, 0.0], [0.0, 4.08, 0.0], [-1.923, 8.159, 0.0], [-1.923, 2.72, 0.0], [-1.923, 6.8, 1.923], [1.923, 6.8, 1.923], [-3.846, 5.44, 1.923], [0.0, 5.44, 1.923], [0.0, 9.519, 3.846], [0.0, 4.08, 3.846], [-1.923, 8.159, 3.846], [-1.923, 2.72, 3.846], [-1.919, 6.784, 5.738], [1.89, 6.848, 5.839], [-3.874, 5.472, 5.748], [0.001, 5.445, 5.75], [-0.123, 9.771, 7.814], [1.859, 2.677, 7.661], [-0.062, 4.084, 7.678], [1.867, 8.094, 7.918], [-0.35, 1.109, 8.844], [-0.098, 8.024, 9.258], [-0.02, 5.519, 9.553], [-2.07, 6.631, 9.614], [3.107, 4.789, 10.164], [-0.363, 2.875, 10.319], [1.68, 6.71, 10.64], [-2.111, 4.447, 10.716], [1.983, 2.96, 11.008], [0.298, 1.002, 11.45], [0.318, 4.648, 11.596], [0.294, 8.329, 11.779], [-1.251, 6.34, 12.321], [2.532, 4.82, 12.571], [-1.193, 2.858, 12.615], [0.995, 6.516, 13.184], [-2.804, 4.708, 13.174], [1.064, 2.814, 13.214], [-0.472, 8.319, 14.02], [-0.444, 4.682, 14.021], [-0.462, 1.059, 14.029], [1.836, 4.68, 14.848], [-2.017, 2.88, 14.85], [-1.961, 6.492, 14.776], [0.303, 10.127, 15.611], [0.298, 2.858, 15.611], [0.311, 6.504, 15.628], [-1.178, 4.692, 16.42], [-1.188, 8.301, 16.42], [2.664, 6.494, 16.43], [1.137, 4.682, 17.208], [1.142, 8.31, 17.206], [-2.711, 6.49, 17.189], [-0.399, 10.116, 17.987], [-0.394, 2.869, 17.98], [-0.396, 6.495, 17.994], [-1.877, 4.676, 18.775], [1.976, 2.864, 18.783], [1.979, 6.496, 18.786], [0.43, 4.689, 19.57], [0.429, 8.3, 19.586], [0.437, 1.047, 19.563]]}}], "notes_on_the_results": {"notes": ["in all of its cells the two crystals have mixed, so the interface isn't abrupt: the barrier there is that of the mixed layer found, and not of the contact's own crystal and face, and the interface energy includes the heat of that reaction, as far as this thin cell and short search let it go", "the search could add or remove atoms at the chemical potentials given, as if from a reservoir, and the interface energy includes what that gained; had the two crystals been their only source, with pure elements left over, the same cells would give 0.07 J/m², or less if those elements reacted in turn"]}, "run_times": ["structure search with the learned potential PET-MAD, 8 runs (101 to 212 atoms): 583 to 1,430 s each on 16 vCPUs (AMD EPYC, Intel Xeon).", "r²SCAN relaxation in our DFT code, 3 runs (101 to 212 atoms): 200 to 468 s each on 16 vCPUs (Intel Xeon).", "r²SCAN single point in our DFT code (212 atoms): 915 s on 60 vCPUs (AMD EPYC).", "r²SCAN single point in our DFT code (205 atoms): 246 s on 60 vCPUs (Intel Xeon).", "r²SCAN single point in our DFT code (101 atoms): 102 s on 16 vCPUs (Intel Xeon)."]}